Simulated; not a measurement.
{"formula": "Fr3VCl6·4H2O", "space_group": "Immm", "property": "orbital make-up of the electronic states", "method": {"name": "r²SCAN+U (U = 1 eV on V), with Löwdin's projections of the states", "program": "our DFT code", "known_error": "In our tests on eleven compounds of Cr to Ni, VASP's U, which acts on other orbitals than our DFT code's, gave the d states 1 to 9 points more of the valence edge, in one made the lowest empty state another band's, and moved the d states' centre up by up to 0.4 eV and the anion's p down by up to 0.6 in the five where those were compared, while another choice of orbitals often changes a share by 10 to 60% of itself."}, "notes": ["Our DFT code projects the states on free atoms' orbitals, made orthogonal by Löwdin's method, and our own script averages over energy, so counts and shares are approximate.", "A shell's centre is the mean energy of the middle 80% of its filled states, over all its element's atoms, and its marks are the means around their 10% and 90% points. Its count includes its share of the bonds, so a formally empty shell has one too.", "What a shell has below the lowest energy that is counted, as in the 2s bands of N, O and F, is left out, so its count can be short.", "Energies are from the valence-band top, and states are counted down to −12 eV. A shell may have gaps between its marks, so its centre is a mean and needn't be a level. Weight in a distant band can pull a mark far out, and the centre too.", "The U lowers the filled states of the shell that it acts on and raises the empty ones, so these figures depend on its size.", "The shares of the highest filled and the lowest empty state are means over any states that are degenerate with them. Those within 0.3 eV can differ, since a flatter band nearby can outweigh that state.", "The rest of the states lies in shells that aren't named, such as most elements' outer s, or in no orbital, as between the atoms. Most metals' empty p shells aren't projected on, so their neighbours' counts and shares take in part of that weight.", "The values leave out spin–orbit coupling.", "The remaining notes are on the crystal's structure and ground state.", "Nearly all the compounds of Fr from which the hull is built are copies of like elements' compounds, so a missing competing phase is likelier than usual.", "In our tests on five chlorides and bromides, the gap in r²SCAN with a U was up to 1.5 eV too narrow.", "r²SCAN+U can choose the wrong magnetic order, or give one to a crystal that really has none."], "caution": "The crystal's structure or ground state is in some doubt; see the notes after the results.", "structure": {"cell": {"a": 6.093, "b": 8.5, "c": 18.152}, "sites": [["Fr", "2a", 0, 0, 0], ["Fr", "4j", 0.5, 0, 0.1861], ["V", "2c", 0.5, 0.5, 0], ["O", "8m", 0.2296, 0, 0.4217], ["H", "16o", 0.2001, 0.4061, 0.1003], ["Cl", "4h", 0, 0.2802, 0.5], ["Cl", "8l", 0, 0.2488, 0.1554]], "relaxed_in": "r²SCAN+U (U = 1 eV on V)", "starting_structure": "a guess, made by putting other elements into another crystal's structure, with its cell estimated from like compounds, by learned potentials and a fit to DFT's volumes"}, "values": {"filled_shells": {"V 3d": {"electrons_per_atom": 3.1, "centre_eV": -1.86, "lower_mark_eV": -6.3, "upper_mark_eV": 0.0}, "O 2p": {"electrons_per_atom": 5.0, "centre_eV": -5.46, "lower_mark_eV": -8.5, "upper_mark_eV": -2.2}, "H 1s": {"electrons_per_atom": 0.4, "centre_eV": -7.75, "lower_mark_eV": -8.5, "upper_mark_eV": -3.0}, "Cl 3p": {"electrons_per_atom": 5.7, "centre_eV": -1.38, "lower_mark_eV": -2.5, "upper_mark_eV": -0.9}}, "shares_within_0.3_eV_of_the_valence_band_top_percent": {"V 3d": 63, "Cl 3p": 34, "O 2p": 1, "H 1s": 1, "the rest": 1}, "shares_within_0.3_eV_of_the_conduction_band_bottom_percent": {"V 3d": 85, "O 2p": 13, "the rest": 2}, "shares_of_the_highest_filled_state_percent": {"V 3d": 59, "Cl 3p": 38, "H 1s": 1, "O 2p": 1, "the rest": 2}, "shares_of_the_lowest_empty_state_percent": {"V 3d": 85, "O 2p": 13, "the rest": 2}, "other_spins_edge_below_the_valence_band_top_eV": 0.8, "other_spins_edge_above_the_conduction_band_bottom_eV": 1.26, "top_and_bottom_have_opposite_spins": false}, "ground_state": {"method": "r²SCAN+U", "program": "our DFT code", "energy_above_hull_meV_per_atom": 0, "magnetic_order": "ferromagnetic", "kind_of_order_is_decided_in_this_method": false}, "notes_on_the_results": {"notes": ["The remaining notes are on the crystal's structure and ground state.", "The magnetic order is undecided, since the lowest states are too close to rank with confidence.", "The electrons with a U may settle in several states, and this is the lowest that a search found in this cell."]}, "run_times": {"this_property": ["Our DFT code, r²SCAN+U single point with density of states (22 atoms, 5×5×5 k-mesh, 10×10×10 k-mesh for the density of states, spin-polarised): 2.9 min on 16 vCPUs (Intel Xeon)."]}}